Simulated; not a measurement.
{"property": "capture of carriers at a defect's level", "host": "4H-SiC", "formula": "SiC", "space_group": "P6_3mc", "defect": "B on a site of C next to Be on a site of Si", "symbol": "B_C–Be_Si", "level": "(+1/0)", "lies_on": "the hexagonal site of Si and the quasi-cubic site of C", "method": "Every value is calculated by DFT, and not measured, in our plane-wave PAW DFT code. Each is under its method's name: the screened hybrid HSE06; DD-r²SCAN, which is r²SCAN with a share of 1/ε∞ = 0.151 of unscreened exact exchange; the middle-range hybrid HISS; or plain r²SCAN, whose gap is too narrow. The cell has 160 sites, on r²SCAN's lattice, with a shifted 2×2×2 k-mesh and smooth cutoffs centred on 390 eV (HSE06, DD-r²SCAN, HISS and r²SCAN). Each charge's start came from a search of many sites, shapes and spins in r²SCAN and HSE06, on an earlier build. HSE06 relaxed those starts. To find two states that a downhill path joins, one charge's structure is then given the other charge and relaxed. Each method relaxed both states at those spins, and followed each along the line through the minima, with closed shells kept unpolarised. Lower electronic states were searched for at both minima's structures, and not at the other points. The points take a looser SCF tolerance than the default, which moved a test's energy by under 0.2 meV. Where the carrier leaves its orbital on the defect, the difference of the two curves is extended as a straight line. Levels have Kumagai and Oba's correction (Phys. Rev. B 89, 195205), and count from that method's own band edges. The ions beyond the cell are added, as a second vibration that a point charge displaces, to the relaxation energies, Huang–Rhys factors, light, barriers and cross-sections. Cross-sections follow Alkauskas, Yan and Van de Walle (Phys. Rev. B 90, 075202), on each method's anharmonic curves. All take HSE06's electron–phonon coupling with the bands within 26 meV of the edge, uncorrected for the cell's charge, and a point charge's Sommerfeld factor at HSE06's harmonic mean mass. That analysis is by our own code. There is no spin–orbit coupling, dispersion term, vibrational entropy or narrowing of the gap by vibrations.", "lab_check": {"result": "This kind missed most of the marks that were set before it was compared with measurements. Only its levels passed. The figures are HSE06's, mostly for Si, Ge and GaN, and no gate oxide or silicon nitride was checked.", "levels": "Passed in HSE06 and DD-r²SCAN, and missed in the other two. 55 of 57 were found, and missed by 0.13 eV on average (10% of the gap), and by up to 0.67. DD-r²SCAN's missed by 0.13, HISS's by 0.18 and r²SCAN's by 0.28. Differences within a host missed by 0.14 eV, which is 90% of their mean size, though those over 0.2 eV had the right sign in 93% of pairs. The only three in oxides (Ga₂O₃ and ZnO) were all about 0.4 eV too shallow (34 to 71% of their depth). HSE06's gaps of GaN and AlN are 8% too narrow, and the other hybrids' 5 to 16% too wide. Oxides' gaps may be further off.", "relaxation_energies": "Missed. 20 were too large by 0.17 eV on average (53% of the measured mean), as an offset and not a factor, and the other hybrids' were larger still. In GaN about 0.07 eV of that comes from how the measured ones are defined. Changes within a host were good to 28%, and those over 0.1 eV had the right sign in 96% of pairs. Ten phonon energies were 37% too low, largely as they leave out the ions beyond the cell.", "light": "Missed. All 16 energies were too low, by 0.45 eV on average (17%; DD-r²SCAN's missed by 12% and HISS's by 11%) and by up to 1.3 in ZnO, though changes over 0.2 eV within a host all had the right sign. Ten widths in GaN were within 11% on average, but their order was unreliable.", "cross_sections": "Missed badly. 30 of 44 got a value. The 16 that release under three times their relaxation energy were off by a median factor of 10, and by up to 10⁵. The other 14 were off by a median factor of about 6,000, and by up to 10¹⁰ or more, nearly all too low, as were all 7 at attractive centres.", "barriers": "Missed. The cross-sections' own had a value for only 11, which missed by 0.02 eV on average, or as much as their size. Of the 16 classical barriers on the curves, 8 were under 0.1 eV, and the rest were 0.12 to 2.3 eV. So a high barrier or a small cross-section here doesn't show that the real capture is slow."}, "known_error": "A random sample, of 69 levels of 25 defects, was repeated in HSE06 in a cell about twice as large, at one k-point. In gaps over 2 eV the levels moved by 0.3% of the gap on average, the relaxation energies by 1.5% of their mean and the barriers by 5% of theirs. In narrower gaps those were 1.3%, 7% and 27%, the last mostly in a few cases. Cross-sections typically moved under twofold, but at worst by over 10⁵ (in Ge). By the later, fuller set of those repeats, about one in nine distances between the minima, and one in seven Huang–Rhys factors, moved by 10% or more. Searching 26 crossings in all coordinates changed their barriers by about 20% of their mean, and lowered 5 by over 0.1 eV. In a small cell, VASP's HSE06 repeated 172 sums of the two relaxation energies to 0.3% of their mean in the wider gaps, and to 0.5% in the narrower. In one more it ended in another electronic state, and was 55% higher. A barrier that rests on an extended curve is rough. Searching 61 defects again, with three times the random moves, found a lower state at 7 of their 183 stable charges (4%).", "definitions": "Q is the mass-weighted distance along the straight line from the higher charge's minimum (x = 0) to the lower's (x = 1). A charge's relaxation energy is its energy at the other's structure above its own minimum. Its phonon energy is from the cell's curvature along Q about that minimum, and its Huang–Rhys factor counts the phonons in its relaxation. A barrier on the curves is the least classical energy at which the two states meet, with the carrier at its band's edge. Tunnelling or a crossing off the line can make a real activation energy far lower, and a repulsive centre's field adds to it. Marcus's is (released − λ)²/4λ, for the mean relaxation energy λ, where the two are within twofold. A capture is inverted if it releases more than the final charge's relaxation energy. Light's energies are vertical ones, between the level and that band's edge. They're given where they lie in the gap and both charges keep the carrier on the defect, and don't show that it glows. A width is at half height, for a Gaussian. It takes one vibration along the line for all those in the cell, and so is narrower than they would give wherever soft and stiff ones both take part. A cross-section is for direct capture by many phonons alone, into one final structure, and is the coefficient over √(3kT/m), with the density-of-states mass. It leaves out capture through excited or hydrogen-like states, other vibrations, Auger capture and light, so a real one can be far larger. The carrier is taken to be in its band, though many oxides trap holes by themselves. A host's atom between the sites, with an empty site beside it, has sometimes just swung aside by about 1 Å, with its bonds whole. A small v is a vacancy.", "notes_with_values_in_HSE06_unless_they_name_another_method": ["Some of these results are doubtful; see the notes after them."], "band_gap_eV": {"HSE06": 3.14, "DD-r²SCAN": 3.5, "HISS": 3.68, "r²SCAN": 2.61}, "level_above_valence_band_eV": {"HSE06": -0.1, "DD-r²SCAN": 0.01, "HISS": 0.04, "r²SCAN": -0.11}, "distance_between_the_minima_u½Å": {"HSE06": 0.34, "DD-r²SCAN": 0.32, "HISS": 0.95, "r²SCAN": 0.12}, "longest_move_of_an_atom_Å": {"HSE06": 0.05, "DD-r²SCAN": 0.04, "HISS": 0.17, "r²SCAN": 0.01}, "part_of_each_relaxation_energy_from_ions_beyond_the_cell_eV": 0.09, "states": [{"charge": 1, "net_spin_μB": 0, "structure_in_HSE06": "One B lies on a 4-fold site of C, with 3 Si at 1.93 to 2.02 Å and 1 Be at 2.40 Å. One Be lies 0.40 Å from a 4-fold site of Si, with 3 C at 1.74 to 1.84 Å. Those two atoms are 2.40 Å apart.", "relaxation_is_a_rough_one_from_an_extended_curve_in": "HISS", "relaxation_energy_eV": {"HSE06": 0.12, "DD-r²SCAN": 0.12, "HISS": 0.4}, "phonon_energy_meV": {"HSE06": 51, "DD-r²SCAN": 54, "HISS": 53}, "Huang_Rhys_factor": {"HSE06": 1.4, "DD-r²SCAN": 1.4, "HISS": 6.5}}, {"charge": 0, "net_spin_μB": 1, "structure_in_HSE06": "One B lies on a 4-fold site of C, with 3 Si at 1.93 to 1.98 Å and 1 Be at 2.45 Å. One Be lies 0.40 Å from a 4-fold site of Si, with 3 C at 1.77 to 1.81 Å. Those two atoms are 2.45 Å apart.", "relaxation_energy_eV": {"HSE06": 0.14, "DD-r²SCAN": 0.13, "r²SCAN": 0.1}, "phonon_energy_meV": {"HSE06": 60, "DD-r²SCAN": 62, "HISS": 75}, "Huang_Rhys_factor": {"HSE06": 1.5, "DD-r²SCAN": 1.5, "HISS": 4.6}}], "electron_capture": {"reaction": "B_C–Be_Si(+1) + e⁻ → B_C–Be_Si(0)", "centre": "attractive", "energy_released_eV": {"HSE06": 3.24, "DD-r²SCAN": 3.49, "HISS": 3.65, "r²SCAN": 2.72}, "barrier_rests_on_an_extended_curve_in": "HISS", "barrier_on_the_curves_eV": {"HSE06": "over 2.5", "DD-r²SCAN": "over 2.5", "HISS": "over 1.3"}, "emitted_light_eV": {"HSE06": 3.1, "DD-r²SCAN": 3.35, "HISS": 3.27}, "its_width_at_0_K_eV": {"HSE06": 0.28, "DD-r²SCAN": 0.28, "HISS": 0.27}, "doubts_on_the_cross_section": "In HSE06 the capture releases over three times its relaxation energy, where one vibration gives far too little, and other routes usually take over. An attractive centre often captures much faster through its hydrogen-like states.", "direct_multiphonon_cross_section_at_300_K_cm²": {"HSE06": "under 1e-24", "DD-r²SCAN": "under 1e-24"}, "in_HSE06": {"coupling_eV_per_u½Å": 0.0055, "coupling_taken_at": "B_C–Be_Si(0)", "Sommerfeld_factor_at_300_K": 9.5}}, "hole_capture": {"reaction": "B_C–Be_Si(0) + h⁺ → B_C–Be_Si(+1)", "centre": "neutral", "energy_released_eV": {"HSE06": -0.1, "DD-r²SCAN": 0.01, "HISS": 0.04, "r²SCAN": -0.11}, "barrier_rests_on_an_extended_curve_in": "HISS", "barrier_on_the_curves_eV": {"DD-r²SCAN": 0.02}, "absorbed_light_that_frees_the_carrier_eV": {"DD-r²SCAN": 0.15, "HISS": 0.41}, "no_cross_section": "No usable electron–phonon coupling was obtained."}, "agreement_between_methods": {"the_level_lies": {"outside the gap": "HSE06 and r²SCAN", "in the gap's lower half": "DD-r²SCAN and HISS"}, "the_lower_barrier_on_the_curves_is": {"the hole's": "HSE06 and DD-r²SCAN"}, "the_electron's_capture_is": {"inverted": "HSE06, DD-r²SCAN and HISS"}, "the_hole's_capture_is": {"not inverted": "HSE06, DD-r²SCAN and HISS"}, "range_of_λ_among_the_hybrids_as_percent_of_its_mean": 120}, "atoms_in_HSE06": {"orbital_that_takes_the_carrier": "By Löwdin's projections at x = 0.5 and one k-point, which can make like atoms differ, it has 15% on B1 (mostly p), 8% on C3 (mostly p) and 7% on C2 (mostly p), and 18% on the half of the atoms that is furthest from the defect.", "bonds_and_near_distances_that_change_most_Å_from_+1_to_0": ["Si3–B1 2.015 → 1.982", "C3–Be1 1.838 → 1.808", "C1–Be1 1.742 → 1.772", "Si2–B1 2.000 → 1.980", "Si5–C4 1.903 → 1.888", "C2–Be1 1.822 → 1.808"], "columns": "atom | place at x = 0, in Å from the defect's middle | move to x = 1, in Å | moments at x = 0 and 1, in μB | Bader charges likewise", "nearest_atoms": ["B1 | 0.01 -1.11 -0.46 | -0.01 -0.05 0.00 | 0.00 0.17 | -1.66 -1.74", "Be1 | -0.01 1.11 0.46 | 0.01 0.02 -0.03 | 0.00 0.01 | 1.64 1.64", "C1 | 0.00 0.75 2.17 | 0.00 0.00 0.00 | 0.00 0.01 | -2.85 -2.87", "C2 | -1.54 1.64 -0.38 | 0.00 0.00 0.01 | 0.00 0.06 | -2.74 -2.81", "C3 | 1.54 1.63 -0.38 | 0.00 0.00 0.01 | 0.00 0.06 | -2.72 -2.81", "Si1 | -0.01 -0.97 -2.39 | 0.01 0.00 0.01 | 0.00 0.02 | 2.77 2.77", "Si2 | 1.63 -1.94 0.36 | 0.00 0.01 -0.01 | 0.00 0.07 | 2.69 2.71", "Si3 | -1.64 -1.94 0.35 | 0.00 0.01 0.00 | 0.00 0.07 | 2.68 2.71", "C4 | -3.09 -1.01 -0.37 | -0.01 0.00 0.01 | 0.00 0.05 | -2.79 -2.82", "Si4 | -1.53 1.65 -2.25 | 0.00 0.00 0.01 | 0.00 0.00 | 2.87 2.87", "Si5 | -4.64 -1.91 0.27 | 0.00 0.01 0.00 | 0.00 0.01 | 2.84 2.85"]}, "curves_in_HSE06": {"columns": "x | Q in u½Å | the cell's energy in eV above its own minimum, of B_C–Be_Si(+1) | of B_C–Be_Si(0). Brackets mark a point that the curve leaves out, as one charge's electrons are changing their state there or before it, and a dash one that wasn't obtained.", "points": ["-8.19 | -2.76 | 2.606 | 4.047", "-6.07 | -2.05 | 1.406 | 2.413", "-4.04 | -1.36 | 0.609 | 1.231", "-2.00 | -0.67 | 0.146 | 0.436", "0.00 | 0.00 | 0.000 | 0.048", "0.25 | 0.08 | 0.002 | 0.027", "0.50 | 0.17 | 0.009 | 0.012", "0.75 | 0.25 | 0.019 | 0.003", "1.00 | 0.34 | 0.034 | 0.000", "2.71 | 0.91 | (0.209) | 0.130", "4.84 | 1.63 | – | 0.573", "6.94 | 2.34 | – | 1.469", "8.69 | 2.93 | – | 2.601"]}, "host_crystal": {"primitive_cell_Å": ["3.0779 0.0000 0.0000", "-1.5390 2.6655 0.0000", "0.0000 0.0000 10.0772"], "supercell_matrix": [[0, 4, 0], [2, -1, -1], [-5, -2, 0]], "nearest_image_Å": 12.3, "means_over_directions_in_r²SCAN": {"optical_permittivity": 6.64, "static_permittivity": 10.0, "mean_longitudinal_optical_phonon_meV": 121}, "masses_of_one_band_and_valley_in_HSE06": {"electron": {"density_of_states": 0.35, "harmonic_mean": 0.34}, "hole": {"density_of_states": 1.6, "harmonic_mean": 0.68}}}, "notes_on_the_results": {"notes_with_values_in_HSE06_unless_they_name_another_method": ["This B_C–Be_Si(+1) lies 0.77 eV above the lowest that was found at that charge, which lies on the hexagonal site of C and the hexagonal site of Si and is no longer the defect as it's named. The level between the two charges' lowest states, which needs a change of site, is at 0.68 eV from the valence band's edge.", "B_C–Be_Si(+1) is never the lowest charge among the forms that keep its name (a negative U), by at least 0.40 eV: +2 and -1 are equal at 0.61 eV from the valence band's edge, though their lowest states and its own aren't all on one kind of site.", "The search for starts, in HSE06 or r²SCAN, met a state a little under its own lowest B_C–Be_Si(+1), at this charge or another, in which the host had rearranged further or another defect had formed. That state wasn't taken as a start.", "B_C–Be_Si(0) is never the lowest charge (a negative U), by at least 0.27 eV: +2 and -1 are equal at 0.61 eV from the valence band's edge, though their lowest states and its own aren't all on one kind of site.", "In HSE06 and r²SCAN the level lies outside the gap, so one of the two charges would give up its carrier to a band.", "In HISS the curves leave out one or more points at or between the minima, from where the energy or slope breaks from their trend, so barriers beyond that are less sure.", "In r²SCAN B_C–Be_Si(+1) has a partly filled level, so its values are less sure.", "In r²SCAN the two states didn't keep one localised orbital and their own minima along the line, so there are no curves."]}, "run_times": ["HSE06 relaxation and search for lower electronic states in our DFT code, 4 runs (160 atoms): 21 to 48 s each on one H100.", "HSE06 in our DFT code: both charges' relaxations, the points of both curves, and the searches for lower electronic states (160 atoms): 195 s on one H100.", "HSE06 relaxation of the perfect supercell, and band edges in the primitive cell, in our DFT code (160 atoms): 12 s on one H200.", "HSE06 electron–phonon couplings with the band edges in our DFT code (160 atoms): 99 s on one H100.", "DD-r²SCAN in our DFT code: both charges' relaxations, the points of both curves, and the searches for lower electronic states (160 atoms): 273 s on one H100.", "DD-r²SCAN relaxation of the perfect supercell, and band edges in the primitive cell, in our DFT code (160 atoms): 15 s on one H100.", "HISS in our DFT code: both charges' relaxations, the points of both curves, and the searches for lower electronic states (160 atoms): 343 s on one H100.", "HISS relaxation of the perfect supercell, and band edges in the primitive cell, in our DFT code (160 atoms): 33 s on one H200.", "r²SCAN in our DFT code: both charges' relaxations, the points of both curves, and the searches for lower electronic states (160 atoms): 836 s on 32 vCPUs (Intel Xeon 6975P-C).", "r²SCAN relaxation of the perfect supercell, and band edges in the primitive cell, in our DFT code (160 atoms): 17 s on 32 vCPUs (AMD EPYC)."]}